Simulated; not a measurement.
{"formula": "NaPu(PO4)2", "space_group": "C2/m", "property": "electric field gradients and quadrupole couplings", "method": {"name": "r²SCAN+U (U = 1 eV on Pu)", "program": "dft", "known_error": "In our tests on 74 crystals, none a known magnet or with a U, 83 quadrupole couplings lay typically 10% from the measured ones, but small ones can be far off, and in four salts with nearly degenerate d orbitals Fe's Mössbauer splittings were mostly 1.6 to 3 times too large."}, "notes": ["The gradients are for atoms at rest. Vzz is the tensor's principal value of largest size. A coupling is the size of eQVzz/h, for the isotope's tabulated quadrupole moment Q (Stone, IAEA, INDC(NDS)-0833, 2021). A site's number counts its element's sites in the structure's order.", "Spin–orbit coupling is left out, which can move the gradients at and beside Pu. In our tests it moved some heavy elements' by next to nothing, and Bi's in Bi₂Se₃ by over half.", "The gradients are those of the magnetic state, whose order, uneven filling of the orbitals or slight distortion can give a site a gradient or an asymmetry that the structure's symmetry forbids. Where it makes a site's atoms differ, the largest is given. An NQR line leaves out the hyperfine field of that order, which would split it.", "The remaining notes are on the crystal's structure and ground state.", "r²SCAN+U can choose the wrong magnetic order, or give one to a crystal that really has none."], "caution": "The crystal's structure or ground state is in some doubt; see the notes after the results.", "values": {"sites": {"Na": {"Vzz_1e21_V_per_m2": -2.33, "asymmetry": 0.09, "Vzz_axis": "towards a neighbouring O", "isotope": "23Na", "quadrupole_coupling_size_MHz": 5.86, "highest_NQR_line_MHz": 2.93}, "Pu": {"Vzz_1e21_V_per_m2": null}, "P": {"Vzz_1e21_V_per_m2": -5.18, "asymmetry": 0.28}, "O1": {"Vzz_1e21_V_per_m2": 8.62, "asymmetry": 0.51, "isotope": "17O", "quadrupole_coupling_size_MHz": 5.34, "highest_NQR_line_MHz": 1.53}, "O2": {"Vzz_1e21_V_per_m2": 7.12, "asymmetry": 0.32, "isotope": "17O", "quadrupole_coupling_size_MHz": 4.4, "highest_NQR_line_MHz": 1.3}, "O3": {"Vzz_1e21_V_per_m2": 8.78, "asymmetry": 0.43, "isotope": "17O", "quadrupole_coupling_size_MHz": 5.43, "highest_NQR_line_MHz": 1.58}}}, "structure": {"cell": {"a": 8.393, "b": 5.514, "c": 7.448, "beta": 91.49}, "sites": [["Na", "2a", 0, 0, 0], ["Pu", "2c", 0, 0, 0.5], ["P", "4i", 0.3499, 0, 0.2707], ["O", "4i", 0.2458, 0, 0.4432], ["O", "4i", 0.2574, 0, 0.0999], ["O", "8j", 0.0403, 0.2715, 0.7065]], "relaxed_in": "r²SCAN+U (U = 1 eV on Pu)", "starting_structure": "a calculated one from the Alexandria database"}, "ground_state": {"method": "r²SCAN+U", "program": "dft", "energy_above_hull_meV_per_atom": 94, "magnetic_order": "ferromagnetic", "kind_of_order_is_decided_in_this_method": false}, "notes_on_the_results": {"notes": ["In 10²¹ V/m², Vzz comes out as −4.89 (asymmetry 0.23) at Pu. That isn't given as a value, since the f shell may be partly filled, and this calculation can't be relied on for which of its orbitals are filled.", "The remaining notes are on the crystal's structure and ground state.", "The ground state's moments on plutonium are the spins alone, without the orbital moments that spin–orbit coupling brings. The real moments on plutonium, and their order, may be quite different, or they may vanish.", "The magnetic order is undecided, since the lowest states are too close to rank with confidence.", "The gap depends on the order: in r²SCAN+U and on the same k-points, another state, with opposed spins and no net moment, has a gap that is 0.05 eV wider.", "The electrons with a U may settle in several states, and this is the lowest that a search found in this cell."]}, "run_times": {"this_property": ["r²SCAN+U single point with electric field gradients (12 atoms, 240 k-points, spin-polarised): 30 s on 16 vCPUs (Intel Xeon)."]}}